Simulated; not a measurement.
{"formula": "K2YbMoO4(PO4)", "space_group": "Ibca", "property": "magnetic ground state among collinear orders", "method": {"name": "r²SCAN", "program": "dft", "known_error": "On compounds of Ce, Yb and the actinides in our tests, it told rightly whether a magnet has a net moment or is an antiferromagnet in 29 of 41, and gave moments to 30 of 43 that have no magnetic order. Its competing phases and elements may have used any of our builds. Put on one zero, their energies agreed within 0.13 meV per atom in nine of ten, but about one magnetic run in fifty ended in another state."}, "notes": ["The moments are spins alone, and a site's is that within a sphere whose radius is about 0.4 of its atom's shortest bond.", "The values with spin–orbit coupling rest on a further run, with no atom moved and the spins started along c. All the others leave it out.", "r²SCAN binds trivalent Yb too weakly, by about 0.6 eV for each Yb atom beyond its usual error, and divalent YbCl₂ by 0.4, in our tests against measurement. It also puts Yb's filled 4f levels too high, which narrows the gap of a compound of divalent Yb or closes it.", "Beside the open 4f shell of trivalent Ce, Eu or Yb, the gap in r²SCAN usually opens at the 4f levels, and was 4 to 8 times too narrow in our tests on five oxides.", "With spin–orbit coupling a gap in r²SCAN is usually too narrow, so it needn't be nearer the real one than the gap without."], "caution": "Some of these results are doubtful; see the notes after them.", "structure": {"cell": {"a": 6.822, "b": 12.049, "c": 19.653}, "sites": [["K", "16f", 0.032, 0.0816, 0.1562], ["Yb", "8d", 0.25, 0.3251, 0], ["Mo", "8e", 0, 0.25, 0.3364], ["P", "8d", 0.25, 0.0696, 0], ["O", "16f", 0.0565, 0.1345, 0.7858], ["O", "16f", 0.0756, 0.151, 0.0081], ["O", "16f", 0.211, 0.221, 0.3873], ["O", "16f", 0.2304, 0.007, 0.5617]], "relaxed_in": "r²SCAN", "starting_structure": "a calculated one from the Materials Project"}, "values": {"magnetic_order": "ferromagnetic", "kind_of_order_is_decided_in_this_method": false, "net_moment_μB_per_formula_unit": 1.0, "magnetisation_T": 0.058, "site_moments_μB": {"Yb": 0.95}, "with_spin_orbit": {"sizes_of_spin_moments_μB": {"Yb": 0.87}, "net_spin_moment_μB_per_formula_unit": 0.92}, "without_it_on_the_same_k_points": {"sizes_of_spin_moments_μB": {"Yb": 0.95}, "net_spin_moment_μB_per_formula_unit": 1.0}}, "ground_state": {"method": "r²SCAN", "program": "dft", "energy_above_hull_meV_per_atom": 0}, "notes_on_the_results": {"notes": ["The lowest orders that were compared lie within 1 meV per magnetic atom of each other, so in this method the crystal would order only below about 10 K, if at all, unless other pairs of spins couple more strongly.", "The magnetic order is undecided, since the lowest states are too close to rank with confidence. One of them has opposed spins and no net moment, and the values are for another.", "This is the lowest state found from 14 collinear starts. The gap depends on the order: in r²SCAN and on the same k-points, another state, with opposed spins and no net moment, has a gap that is 0.06 eV wider.", "The ground state's band edges weren't searched for again with spin–orbit coupling, so its gap with that may be too wide."]}}